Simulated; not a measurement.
{"formula": "Mo4Al", "space_group": "I4/m", "property": "Bader charges", "method": {"name": "r²SCAN, with Bader's analysis of the density", "program": "our DFT code", "known_error": "In our tests on over 100 crystals, our DFT code's and VASP's mean charges of an element differed by 0.01 e in the median, and by about 0.3 e at most, in perchlorates, where our DFT code's match a calculation with all the electrons."}, "notes": ["A Bader charge is not an oxidation state: in a salt it's usually smaller, and in an alloy it also counts how the atoms share the space.", "Our own script averages the atoms' charges, and gives any maximum of the density on a bond between two like atoms of a non-metal or metalloid to those atoms.", "Electrons between the atoms, as in an electride, count as an atom's unless the density has a maximum there."], "values": {"mean_charges_e": {"Mo": -0.23, "Al": 0.91}, "mean_basin_volumes_Å3": {"Mo": 16.7, "Al": 10.1}}, "structure": {"cell": {"a": 6.98, "c": 3.163}, "sites": [["Mo", "8h", 0.193, 0.3899, 0], ["Al", "2a", 0, 0, 0]], "relaxed_in": "r²SCAN", "starting_structure": "a calculated one from the Alexandria database"}, "ground_state": {"method": "r²SCAN", "program": "our DFT code", "energy_above_hull_meV_per_atom": 83, "magnetic_order": "none"}, "run_times": {"this_property": ["Our DFT code, r²SCAN single point with Bader charges (5 atoms, 1,296 k-points): 19 s on 4 vCPUs (AMD EPYC)."]}}